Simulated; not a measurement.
{"formula": "RhTi6N4", "space_group": "Cmcm", "property": "electric field gradients and quadrupole couplings", "method": {"name": "r²SCAN", "program": "dft", "known_error": "In our tests on 74 crystals, 83 quadrupole couplings of various elements lay typically 10% from the measured ones, and within 25% four times in five, though small ones can be far off."}, "notes": ["The gradients are for atoms at rest. Vzz is the tensor's principal value of largest size. A coupling is the size of eQVzz/h, for the isotope's tabulated quadrupole moment Q (Stone, IAEA, INDC(NDS)-0833, 2021). A site's number counts its element's sites in the structure's order."], "caution": "Some of these results are doubtful; see the notes after them.", "structure": {"cell": {"a": 3.01, "b": 10.268, "c": 16.006}, "sites": [["Rh", "4c", 0, 0.1656, 0.25], ["Ti", "4a", 0, 0, 0], ["Ti", "4c", 0, 0.8566, 0.25], ["Ti", "8f", 0, 0.2778, 0.0784], ["Ti", "8f", 0, 0.4618, 0.6488], ["N", "8f", 0, 0.0929, 0.62], ["N", "8f", 0, 0.3626, 0.5392]], "relaxed_in": "r²SCAN", "starting_structure": "a calculated one from the Alexandria database"}, "values": {"sites": {"Rh": {"Vzz_1e21_V_per_m2": -9.15, "asymmetry": 0.86}, "Ti1": {"Vzz_1e21_V_per_m2": -2.33, "asymmetry": 0.07, "isotope": "49Ti", "quadrupole_coupling_size_MHz": 13.9, "highest_NQR_line_MHz": 2.98}, "Ti2": {"Vzz_1e21_V_per_m2": 1.38, "asymmetry": 0.15, "isotope": "49Ti", "quadrupole_coupling_size_MHz": 8.22, "highest_NQR_line_MHz": 1.76}, "Ti3": {"Vzz_1e21_V_per_m2": -0.72, "asymmetry": 0.2, "isotope": "49Ti", "quadrupole_coupling_size_MHz": 4.33, "highest_NQR_line_MHz": 0.924}, "Ti4": {"Vzz_1e21_V_per_m2": -0.95, "asymmetry": 0.33, "isotope": "49Ti", "quadrupole_coupling_size_MHz": 5.67, "highest_NQR_line_MHz": 1.2}, "N1": {"Vzz_1e21_V_per_m2": 0.24, "asymmetry": 0.43, "Vzz_axis": "towards a neighbouring Ti", "isotope": "14N", "quadrupole_coupling_size_MHz": 0.117, "highest_NQR_line_MHz": 0.1}, "N2": {"Vzz_1e21_V_per_m2": -0.8, "asymmetry": 0.21, "Vzz_axis": "towards a neighbouring Ti", "isotope": "14N", "quadrupole_coupling_size_MHz": 0.394, "highest_NQR_line_MHz": 0.316}}}, "ground_state": {"method": "r²SCAN", "program": "dft", "energy_above_hull_meV_per_atom": 28, "magnetic_order": "none"}, "notes_on_the_results": {"notes": ["By Löwdin's projections, N1's p orbital along the axis of Vzz holds 1.43 electrons, and the two across it 1.43 each on average; N2's p orbital along the axis of Vzz holds 1.43 electrons, and the two across it 1.43 each on average. These counts move charge from anions to cations, so they compare only between sites with like neighbours, and to about 0.03 electron. In our tests an imbalance of under 0.2 electron followed the gradient poorly.", "At Rh, Ti1, Ti2, Ti3 and Ti4, a coarser mesh of k-points may change the gradient by up to a quarter, or by 0.04 × 10²¹ V/m² where it is small.", "Where the asymmetry is near 1, Vzz's sign and axis say little."]}, "run_times": {"this_property": ["r²SCAN single point with electric field gradients, 2 runs (22 atoms): 21 s (768 k-points) and 27 s (384 k-points) on 16 vCPUs.", "r²SCAN single point (22 atoms, 384 k-points): 33 s on 16 vCPUs (Intel Xeon).", "Together these used 22 vCPU-minutes."]}}